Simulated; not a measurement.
{"formula": "Cs4PtP2", "space_group": "R-3m", "property": "magnetic ordering temperature, exchange couplings and magnons", "method": {"name": "r²SCAN+rVV10 fit to collinear orders' energies, with a classical Monte Carlo", "program": "The DFT code and UppASD 6.0.2", "known_error": "On insulators in our tests, it came within a quarter of the measured ordering temperature for 8 of 17, and was mostly too high."}, "notes": ["These values belong to the calculated collinear order, which may well not be the real one, and another order would have others.", "The couplings are from the energies of collinear orders, with the relaxed crystal held. 10 runs were made, in cells of up to 28 atoms. The k-meshes have 18 to 49 points. The order's distortion, which is averaged out of the structure, is left out of these runs too. It lowers the calculated order, so the model can understate that order's stability and its ordering temperature.", "The model leaves out anisotropy, which can hold a collinear order against a small gain.", "The Curie–Weiss temperature is much rougher than an ordering temperature, and can have the wrong sign where couplings compete.", "A coupling's neighbours are the number of such pairs that an atom of its first site has, on average.", "With the same couplings, quantum spins S would have mean-field and Curie–Weiss temperatures (S + 1)/S times as large as these classical ones.", "The values leave out spin–orbit coupling.", "The remaining notes are on the crystal's structure and ground state.", "A non-collinear magnetic order, of which none was calculated, may be lower.", "Without a U, the gap in r²SCAN+rVV10 of a compound with moments on an open d shell can be several times too narrow.", "The magnetic orders were compared without spin–orbit coupling, which is strong on Pt, and can change which is lowest.", "r²SCAN+rVV10 can choose the wrong magnetic order, or give one to a crystal that really has none."], "caution": "Some of these results are doubtful; see the notes after them.", "values": {"neel_temperature_K": null, "mean_field_temperature_K": null, "curie_weiss_temperature_K": -116, "model_keeps_the_order": false, "magnon_bandwidth_meV": null, "mean_spins_with_what_they_induce_μB": {"Pt": 2.0}, "chief_couplings": [{"pair": "Pt–Pt", "distance_Å": 6.04, "neighbours": 6, "spins": "67% opposed", "J_meV": -3.84}, {"pair": "Pt–Pt", "distance_Å": 9.75, "neighbours": 6, "spins": "67% opposed", "J_meV": -1.16}]}, "structure": {"cell": {"a": 6.036, "c": 27.31}, "sites": [["Cs", "6c", 0, 0, 0.2124], ["Cs", "6c", 0, 0, 0.3714], ["Pt", "3a", 0, 0, 0], ["P", "6c", 0, 0, 0.0822]], "relaxed_in": "r²SCAN+rVV10", "starting_structure": "a calculated one, made by putting other elements into a structure from the Materials Project or the Crystallography Open Database and relaxing it with the learned potential PET-OMat"}, "ground_state": {"method": "r²SCAN+rVV10", "program": "dft", "energy_above_hull_meV_per_atom": 21, "magnetic_order": "antiferromagnetic"}, "notes_on_the_results": {"notes": ["They are fitted to E = −Σ J e·e over pairs of unit vectors, so a positive J favours parallel spins. There are 2 couplings, out to 9.7 Å, which take in those of longer bonds. The fit misses the energies by 0.24 meV per spin, where those energies span 20 meV per spin. So large a misfit could hide weak couplings that matter, so the results are rough.", "All of one atom's couplings add up to: Pt +10.0 meV. In such a sum each counts as positive where it favours this order. In the model, parallel spins lie 20 meV per spin above this order, with the structure held.", "Cooled in UppASD, the model ends in a spiral or canted state, 0.93 meV per spin below this order. That gain is 15.6% of the cooled state's energy. In that state the Pt–Pt pairs at 6.04 Å that are parallel in this order have a mean cosine of −0.17, and the Pt–Pt pairs at 6.04 Å that are opposed in this order have a mean cosine of −0.64.", "In a classical Monte Carlo (UppASD) the cooled state orders at 16 K, against 46 K in mean field. Since that state isn't the collinear order that was calculated, neither of its temperatures is given as a value. In one direction the order has next to no stiffness, so the Monte Carlo's figure depends much on the shape of the sample that was simulated, and isn't given as a value.", "The remaining notes are on the crystal's structure and ground state.", "In its magnetic order, a distortion strains the crystal by up to 0.2%, which is averaged out in the structure that is given."]}, "run_times": {"this_property": ["r²SCAN+rVV10 single point, 10 runs (spin-polarised): from 8 s to 28 s (both of those: 14 atoms, 36 k-points) on 16 vCPUs, summing to 3.0 min.", "UppASD, classical Heisenberg Monte Carlo temperature scan with the model's ground state (2 spins and 12 couplings per cell, supercells of some thousands of spins): 54 s on 16 vCPUs (AMD EPYC).", "Together these used 62 vCPU-minutes."]}}